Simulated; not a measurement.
{"formula": "MnGeO3", "space_group": "Pmma", "property": "Bader charges", "method": {"name": "r²SCAN+U (U = 1.7 eV on Mn), with Bader's analysis of the density", "program": "our DFT code", "known_error": "In our tests on over 100 crystals, our DFT code's and VASP's mean charges of an element differed by 0.01 e in the median, and by about 0.3 e at most, in perchlorates, where our DFT code's match a calculation with all the electrons."}, "notes": ["A Bader charge is not an oxidation state: in a salt it's usually smaller, and in an alloy it also counts how the atoms share the space.", "Our own script averages the atoms' charges, and gives any maximum of the density on a bond between two like atoms of a non-metal or metalloid to those atoms.", "The remaining notes are on the crystal's structure and ground state.", "In our tests on oxides of divalent Mn or Ni, the gap in r²SCAN with a U was mostly too narrow, by up to 1.8 eV.", "r²SCAN+U can choose the wrong magnetic order, or give one to a crystal that really has none."], "caution": "The crystal's structure or ground state is in some doubt; see the notes after the results.", "structure": {"cell": {"a": 7.107, "b": 2.885, "c": 5.019}, "sites": [["Mn", "2e", 0.25, 0, 0.4505], ["Ge", "2b", 0, 0.5, 0], ["O", "2f", 0.25, 0.5, 0.151], ["O", "4i", 0.0525, 0, 0.7635]], "relaxed_in": "r²SCAN+U (U = 1.7 eV on Mn)", "starting_structure": "a calculated one from the Materials Cloud three-dimensional crystals database, as copied in the data set Massive Atomic Diversity"}, "values": {"mean_charges_e": {"Mn": 1.49, "Ge": 2.52, "O": -1.33}, "mean_basin_volumes_Å3": {"Mn": 10.5, "Ge": 6.3, "O": 11.5}}, "ground_state": {"method": "r²SCAN+U", "program": "our DFT code", "energy_above_hull_meV_per_atom": 67, "magnetic_order": "antiferromagnetic"}, "notes_on_the_results": {"notes": ["The remaining notes are on the crystal's structure and ground state.", "The crystal's relaxation began in space group Cmcm with 10 atoms in the primitive cell, and didn't keep that symmetry.", "The crystal lies 67 meV per atom above another structure of this formula, one from the Materials Project in space group C2/c.", "Against the structure on which the magnetic orders were first compared, the lowest one's relaxation strains the crystal by up to 16.2% and shifts atoms by up to 0.65 Å."]}, "run_times": {"this_property": ["Our DFT code, r²SCAN+U single point with Bader charges (20 atoms, 320 k-points, spin-polarised): 57 s on 16 vCPUs (AMD EPYC)."]}}